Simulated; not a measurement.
{"formula": "La6NbO12", "space_group": "R-3", "property": "orbital make-up of the electronic states", "method": {"name": "r²SCAN, with Löwdin's projections of the states", "program": "our DFT code", "known_error": "In our tests on 61 crystals, our DFT code and VASP agreed within 0.05 eV on a centre and 1 point on a share nine times in ten, but another choice of orbitals often changes a share by 10 to 60% of itself, and typically moves a centre by 0.1 eV, or by 0.3 for an early metal's d and 0.7 for a metal's p."}, "notes": ["Our DFT code projects the states on free atoms' orbitals, made orthogonal by Löwdin's method, and our own script averages over energy, so counts and shares are approximate.", "A shell's centre is the mean energy of the middle 80% of its filled states, over all its element's atoms, and its marks are the means around their 10% and 90% points. Its count includes its share of the bonds, so a formally empty shell has one too.", "What a shell has below the lowest energy that is counted, as in the 2s bands of N, O and F, is left out, so its count can be short.", "Energies are from the Fermi level, and states are counted down to −12 eV. A shell may have gaps between its marks, so its centre is a mean and needn't be a level. Weight in a distant band can pull a mark far out, and the centre too.", "Densities of states are of both spins, and are converged to about 5%, except beside narrow peaks and in dips. Those at the Fermi level are averaged over about 0.1 eV, so beside a steep edge they take in its tail.", "The rest of the states lies in shells that aren't named, such as most elements' outer s, or in no orbital, as between the atoms. Most metals' empty p shells aren't projected on, so their neighbours' counts and shares take in part of that weight.", "The d shell of La is wide enough to take in part of the neighbours' states, so its weight in the filled states and at the Fermi level can be too high.", "The f shell of La is empty in the free atom, so its count is mixed in from other states, and its weight in the filled states and at the Fermi level depends much on the projection.", "The remaining notes are on the crystal's structure and ground state.", "Without a U, r²SCAN can turn an insulating oxide or halide with moments into a metal.", "r²SCAN can give a metal moments that are too large, or that the real one lacks, and can choose the wrong order."], "structure": {"cell": {"a": 10.327, "c": 9.919}, "sites": [["La", "18f", 0.0528, 0.2604, 0.6535], ["Nb", "3a", 0, 0, 0], ["O", "18f", 0.0392, 0.2276, 0.4041], ["O", "18f", 0.0409, 0.184, 0.8937]], "relaxed_in": "r²SCAN", "starting_structure": "a calculated one from the Alexandria database"}, "values": {"filled_shells": {"La 5d": {"electrons_per_atom": 1.1, "centre_eV": -1.93, "lower_mark_eV": -3.0, "upper_mark_eV": -0.7}, "La 4f": {"electrons_per_atom": 0.2, "centre_eV": -0.99, "lower_mark_eV": -2.3, "upper_mark_eV": -0.3}, "Nb 4d": {"electrons_per_atom": 2.5, "centre_eV": -3.06, "lower_mark_eV": -3.4, "upper_mark_eV": -2.1}, "O 2p": {"electrons_per_atom": 4.7, "centre_eV": -1.41, "lower_mark_eV": -2.9, "upper_mark_eV": -0.4}}, "states_at_the_fermi_level_per_eV_per_atom": 0.52, "mean_states_per_eV_per_atom_in_ranges_from_the_fermi_level": {"−1.5 to 0 eV": 1.26, "−0.3 to 0 eV": 0.83, "0 to 0.3 eV": 0.17, "0 to 1.5 eV": 0.035}, "shares_at_the_fermi_level_percent": {"O 2p": 88, "La 4f": 5, "La 5d": 2, "the rest": 5}, "states_at_the_fermi_level_per_eV_per_atom_of_its_element": {"La 5d": 0.038, "La 4f": 0.083, "Nb 4d": 0.01, "O 2p": 0.72}}, "ground_state": {"method": "r²SCAN", "program": "our DFT code", "energy_above_hull_meV_per_atom": 51, "magnetic_order": "ferromagnetic"}, "notes_on_the_results": {"notes": ["Within 1.5 eV of the Fermi level the density of states, per eV and atom and averaged over about 0.1 eV, is highest (1.79) at −0.55 eV. It stays above half of that from −2.48 to −0.18 eV. Within 1.5 eV of the Fermi level it is lowest (0.000) at the upper end of that range.", "The remaining notes are on the crystal's structure and ground state.", "The ground state's Fermi level lies less than 0.1 eV below a gap of about 3.9 eV, with 1 hole between them for every 19 atoms."]}, "run_times": {"this_property": ["Our DFT code, r²SCAN single point with density of states (19 atoms, 6×6×6 k-mesh, 10×10×10 k-mesh for the density of states, spin-polarised): 83 s on 16 vCPUs (AMD EPYC)."]}}